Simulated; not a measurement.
{"formula": "CaSbCl6", "space_group": "C2/m", "property": "band gap", "method": {"name": "HSE06, without phonons or spin–orbit coupling", "program": "dft", "known_error": "We have no test on such magnets, and in our tests on 44 magnetic insulators of 3d metals HSE06 missed the measured gap by 0.7 eV on average."}, "notes": ["Whether the gap is direct is judged in the zone of the magnetic cell, which is twice as large as the crystal's primitive cell and folds its bands.", "HSE06 with spin–orbit coupling isn't set up here for magnets.", "Spin–orbit coupling, which is left out, may change this gap.", "The remaining notes are on the crystal's structure and ground state.", "r²SCAN+rVV10 can choose the wrong magnetic order, or give one to a crystal that really has none."], "caution": "The crystal's structure or ground state is in some doubt; see the notes after the results.", "values": {"band_gap_eV": 0.91, "gap_type": "indirect", "least_direct_gap_eV": 0.96, "band_gap_with_spin_orbit_eV": null, "sizes_of_the_largest_moments_within_atomic_spheres_μB": {"Sb": 0.19, "Cl": 0.11}}, "structure": {"cell": {"a": 6.56, "b": 10.839, "c": 6.48, "beta": 106.62}, "sites": [["Ca", "2a", 0, 0, 0], ["Sb", "2d", 0, 0.5, 0.5], ["Cl", "4i", 0.2484, 0, 0.7283], ["Cl", "8j", 0.2225, 0.3372, 0.7403]], "relaxed_in": "r²SCAN+rVV10", "starting_structure": "a calculated one from the Alexandria database"}, "ground_state": {"method": "r²SCAN+rVV10", "program": "dft", "energy_above_hull_meV_per_atom": 93, "band_gap_eV": 0.36, "band_gap_with_spin_orbit_eV": 0.36, "magnetic_order": "antiferromagnetic"}, "notes_on_the_results": {"notes": ["The remaining notes are on the crystal's structure and ground state.", "By the formula's charges, its Sb has a partly filled s shell, so in the real crystal those ions may split into two valences, and have no moments. In our tests the lowest forms of BaBiO₃, SrBiO₃ and BiO₂ had two Bi sites and no moments."]}, "run_times": {"this_property": ["HSE06 single point with band energies (16 atoms, 24 k-points, bands at 7 k-points, spin-polarised): 69 s on 16 vCPUs (Intel Xeon)."]}}